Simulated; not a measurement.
{"formula": "Pt9AgSn2", "space_group": "P4/mmm", "property": "orbital make-up of the electronic states", "method": {"name": "r²SCAN, with Löwdin's projections of the states", "program": "our DFT code", "known_error": "In our tests on 61 crystals, our DFT code and VASP agreed within 0.05 eV on a centre and 1 point on a share nine times in ten, but another choice of orbitals often changes a share by 10 to 60% of itself, and typically moves a centre by 0.1 eV, or by 0.3 for an early metal's d and 0.7 for a metal's p."}, "notes": ["Our DFT code projects the states on free atoms' orbitals, made orthogonal by Löwdin's method, and our own script averages over energy, so counts and shares are approximate.", "A shell's centre is the mean energy of the middle 80% of its filled states, over all its element's atoms, and its marks are the means around their 10% and 90% points. Its count includes its share of the bonds, so a formally empty shell has one too.", "Energies are from the Fermi level, and states are counted down to −12 eV, or −17 for Sn 5s and Sn 5p. A shell may have gaps between its marks, so its centre is a mean and needn't be a level. Weight in a distant band can pull a mark far out, and the centre too.", "Densities of states are of both spins, and are converged to about 5%, except beside narrow peaks and in dips. Those at the Fermi level are averaged over about 0.1 eV, so beside a steep edge they take in its tail.", "The rest of the states lies in shells that aren't named, such as most elements' outer s, or in no orbital, as between the atoms. Most metals' empty p shells aren't projected on, so their neighbours' counts and shares take in part of that weight.", "These states are calculated without spin–orbit coupling, which would split Pt 5d and Sn 5p."], "structure": {"cell": {"a": 4.002, "c": 12.048}, "sites": [["Pt", "1a", 0, 0, 0], ["Pt", "2e", 0, 0.5, 0.5], ["Pt", "2g", 0, 0, 0.3346], ["Pt", "4i", 0, 0.5, 0.1656], ["Ag", "1c", 0.5, 0.5, 0], ["Sn", "2h", 0.5, 0.5, 0.3274]], "relaxed_in": "r²SCAN", "starting_structure": "a calculated one from the Alexandria database"}, "values": {"filled_shells": {"Pt 5d": {"electrons_per_atom": 9.0, "centre_eV": -3.19, "lower_mark_eV": -5.7, "upper_mark_eV": -0.9}, "Ag 4d": {"electrons_per_atom": 9.8, "centre_eV": -4.2, "lower_mark_eV": -5.9, "upper_mark_eV": -1.7}, "Sn 5s": {"electrons_per_atom": 1.4, "centre_eV": -8.12, "lower_mark_eV": -10.6, "upper_mark_eV": -0.9}, "Sn 5p": {"electrons_per_atom": 2.5, "centre_eV": -5.23, "lower_mark_eV": -7.6, "upper_mark_eV": -1.9}}, "states_at_the_fermi_level_per_eV_per_atom": 0.8, "mean_states_per_eV_per_atom_in_ranges_from_the_fermi_level": {"−1.5 to 0 eV": 1.05, "−0.3 to 0 eV": 0.96, "0 to 0.3 eV": 0.62, "0 to 1.5 eV": 0.33}, "shares_at_the_fermi_level_percent": {"Pt 5d": 83, "Sn 5p": 3, "Sn 5s": 3, "Ag 4d": 2, "the rest": 9}, "states_at_the_fermi_level_per_eV_per_atom_of_its_element": {"Pt 5d": 0.88, "Ag 4d": 0.2, "Sn 5s": 0.14, "Sn 5p": 0.15}}, "ground_state": {"method": "r²SCAN", "program": "our DFT code", "energy_above_hull_meV_per_atom": 31, "magnetic_order": "none"}, "notes_on_the_results": {"notes": ["Within 1.5 eV of the Fermi level the density of states, per eV and atom and averaged over about 0.1 eV, is highest (1.65) at the lower end of that range. Within 1.5 eV of the Fermi level it is lowest (0.095) at +0.75 eV."]}, "run_times": {"this_property": ["Our DFT code, r²SCAN single point with density of states (12 atoms, 243 k-points, 1,536-point k-mesh for the density of states): 44 s on 16 vCPUs (Intel Xeon)."]}}